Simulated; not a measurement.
{"formula": "MgCo2(PO4)2", "space_group": "C2/c", "property": "Bader charges", "method": {"name": "r²SCAN+U (U = 2.3 eV on Co), with Bader's analysis of the density", "program": "our DFT code", "known_error": "In our tests on over 100 crystals, our DFT code's and VASP's mean charges of an element differed by 0.01 e in the median, and by about 0.3 e at most, in perchlorates, where our DFT code's match a calculation with all the electrons."}, "notes": ["Sites are numbered by element in the order of the structure's list, and are given only where an element's atoms differ by 0.05 e or more.", "A Bader charge is not an oxidation state: in a salt it's usually smaller, and in an alloy it also counts how the atoms share the space.", "Our own script averages the atoms' charges, and gives any maximum of the density on a bond between two like atoms of a non-metal or metalloid to those atoms.", "The remaining notes are on the crystal's structure and ground state.", "In our tests on oxides, the gap in r²SCAN with a U missed measured ones by 0.5 eV on average, and was about as often too wide as too narrow.", "r²SCAN+U can choose the wrong magnetic order, or give one to a crystal that really has none."], "caution": "The crystal's structure or ground state is in some doubt; see the notes after the results.", "structure": {"cell": {"a": 16.359, "b": 5.122, "c": 16.056, "beta": 119.5}, "sites": [["Mg", "8f", 0.2191, 0.0384, 0.1211], ["Co", "4a", 0, 0, 0], ["Co", "4e", 0, 0.727, 0.25], ["Co", "8f", 0.1219, 0.4489, 0.9684], ["P", "8f", 0.1037, 0.4777, 0.6454], ["P", "8f", 0.1606, 0.0505, 0.3873], ["O", "8f", 0.0097, 0.4681, 0.6476], ["O", "8f", 0.0922, 0.2878, 0.0778], ["O", "8f", 0.0952, 0.0094, 0.783], ["O", "8f", 0.1098, 0.2327, 0.5908], ["O", "8f", 0.1196, 0.0379, 0.9525], ["O", "8f", 0.1835, 0.3457, 0.4048], ["O", "8f", 0.1895, 0.4964, 0.2409], ["O", "8f", 0.2485, 0.3935, 0.082]], "relaxed_in": "r²SCAN+U (U = 2.3 eV on Co)", "starting_structure": "a calculated one from the Materials Project"}, "values": {"mean_charges_e": {"Mg": 1.79, "Co": 1.44, "P": 3.88, "O": -1.56}, "charges_of_unlike_sites_e": {"Co1": 1.48, "Co2": 1.42, "Co3": 1.44, "O1": -1.51, "O2": -1.55, "O3": -1.51, "O4": -1.57, "O5": -1.56, "O6": -1.57, "O7": -1.6, "O8": -1.57}, "mean_basin_volumes_Å3": {"Mg": 5.0, "Co": 10.3, "P": 2.7, "O": 14.4}}, "ground_state": {"method": "r²SCAN+U", "program": "our DFT code", "energy_above_hull_meV_per_atom": 50, "magnetic_order": "ferrimagnetic", "kind_of_order_is_decided_in_this_method": false}, "notes_on_the_results": {"notes": ["The remaining notes are on the crystal's structure and ground state.", "The crystal lies 50 meV per atom above another structure of this formula, one from the Materials Project in space group P2_1/c.", "The magnetic order is undecided, since the lowest states are too close to rank with confidence.", "The gap depends on the order: in r²SCAN+U and on the same k-points, another state, with opposed spins and no net moment, has a gap that is 0.11 eV wider."]}, "run_times": {"this_property": ["Our DFT code, r²SCAN+U single point with Bader charges (52 atoms, 100 k-points, spin-polarised): 6.3 min on 16 vCPUs (Intel Xeon)."]}}